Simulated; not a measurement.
{"formula": "BaTiO3", "space_group": "P4mm", "property": "point defect", "of": {"defect": "P on O's site", "site": ["O", "1b", 0.5, 0.5, 0.0391]}, "method": {"name": "HSE06 supercell at one k-point, with the atoms relaxed from where r²SCAN left them after a search in PBEsol, and corrected for its size, with r²SCAN's changes of energy in a larger supercell of 130 atoms", "program": "VASP 6.6.1, with our DFT code for the band gap and the permittivities, and pydefect 0.10.1 for the correction", "known_error": "This sort of defect wasn't checked systematically, but donors' levels deeper than 0.1 eV were 0.3 eV from measured ones on average, and anion vacancies' 0.5 eV; those tests had no larger supercell and no relaxation in the hybrid. This method failed a later check on impurities of many sorts, though it would have passed without the cases in Ge. It missed 11 of 52 measured levels, and we allowed at most a fifth. With each missed one put at a band edge, it was off by 17% of the gap on average, and a guess of mid-gap by 24%. That leaves out 54 more, which it hadn't settled or hadn't been run for. Of the 33 in hosts other than Ge it missed 2, and was off by 9%, against that guess's 24%."}, "notes": ["In such a compound of Ti, HSE06's gap may be too wide as well as too narrow, and the levels' depths err with it.", "The remaining notes are on the crystal's structure and ground state.", "The gap in r²SCAN is typically 20 to 30% too narrow, by our tests."], "caution": "Some of these results are doubtful; see the notes after them.", "structure": {"cell": {"a": 3.972, "c": 4.113}, "sites": [["Ba", "1a", 0, 0, 0], ["Ti", "1b", 0.5, 0.5, 0.4819], ["O", "1b", 0.5, 0.5, 0.0391], ["O", "2c", 0.5, 0, 0.5222]], "relaxed_in": "r²SCAN", "starting_structure": "a measured one from the Crystallography Open Database"}, "values": {"host_band_gap_eV": 3.35, "stable_charges": [3, -1], "further_charges_may_be_stable": true, "transition_levels": [{"charges": "+3/-1", "above_valence_band_eV": 2.58, "below_conduction_band_eV": 0.77}]}, "ground_state": {"method": "r²SCAN", "program": "our DFT code", "energy_above_hull_meV_per_atom": 0, "magnetic_order": "none"}, "notes_on_the_results": {"notes": ["By its imaginary polar vibration the perfect crystal would distort at 0 K, and these numbers are for the undistorted form.", "Charges from +3 to −1 were calculated, in a supercell of 60 atoms whose images lie 9.8 Å apart. There, at one mean-value k-point, away from Γ, VASP relaxed 40 defect structures with PBEsol, and then, with r²SCAN, the best at each charge that the defect held. A relaxation stops, often at its first step in the second functional, once it is predicted to gain under 4 meV more in the first or 8 meV in the second, and that gain is counted. One that runs out of steps may have up to 50 meV left. The size correction (after Kumagai and Oba) uses a static permittivity taken as 21 to over 200 by axis. In our DFT code's perturbation theory with r²SCAN a polar vibration is imaginary, at 129i cm⁻¹, so the crystal has no static permittivity of its own, and that vibration is taken as real and very soft. Each of two sites of O had its own search through the charges. The numbers here are for the site O1, on which the defect costs least in r²SCAN, to within 0.05 eV, at a charge of +3.", "VASP then relaxed the perfect cell and five of the defect's structures in HSE06, on the same lattice. The perfect cell's atoms moved by up to 0.02 Å, which gained 0.09 eV, and the defect's structures were given the same moves beforehand. The valence-band top is the perfect cell's highest level, moved by r²SCAN's step from its k-point to the true top. The gap of 3.35 eV is HSE06's by our DFT code on r²SCAN's structure, plus the 0.04 eV by which relaxing widened it at the cell's k-point.", "With r²SCAN, VASP also relaxed the states that are stable or nearly so in a larger supercell, of 130 atoms whose images lie 12.6 Å apart, and corrected them likewise. That changed their energies by −0.15 eV at +3, −0.13 eV at +2, −0.07 eV at +1, +0.03 eV at 0 and +0.02 eV at −1. HSE06 wasn't run in that cell, and its energies at those charges are given the same changes.", "As the Fermi level rises through the gap, the defect's charge goes from +3 to −1. (+3/−1) lies 2.58 eV above the valence-band top and 0.77 eV below the conduction-band bottom. It takes more than one electron at once (negative U), and there the charge +2 lies 0.51 eV higher, +1 lies 0.24 eV higher and 0 lies 0.35 eV higher.", "Counting from the valence-band top, the study from r²SCAN's energies, in HSE06's gap of 3.31 eV on r²SCAN's structure, has (+3/−1) at 2.47 eV.", "At a charge of −1, it has 2 Ti at 2.17 to 2.31 Å and 4 Ba at 2.91 to 2.94 Å, where O had 2 Ti at 1.79 to 2.33 Å and 4 Ba at 2.82 Å. At a charge of +3, it has 2 O at 1.63 Å, where O had 1 Ti at 1.79 Å (of which 1 Ti is now 2.16 Å away), and lies 1.2 Å off the site, and one Ti atom has moved 0.9 Å away from the defect's site.", "At a charge of +1 it can rearrange, but the best such structure that was found misses being stable by 0.24 eV where it comes nearest: it has 1 O at 1.72 Å, where O had 1 Ti at 1.79 Å (of which 1 Ti is now 2.25 Å away), and one O atom has moved 0.9 Å towards the defect's site.", "The defect's own relaxation in HSE06 gained 0.11 eV at +3, 0.06 eV at +2, 0.05 eV at +1, 0.10 eV at 0 and 0.06 eV at −1.", "The following capture's numbers are only for information, and aren't settled, since one of its two states isn't counted as stable. At a charge of −1 the defect can capture a hole from the valence-band top, which frees 2.23 eV. The atoms then move, by 1.8 amu^½ Å in mass-weighted distance, and give 0.86 eV to phonons, so the emission peaks at 1.38 eV. Of that relaxation, 0.35 eV is the correction for the cell's size, mostly for the ions' polarisation beyond it. The motion and its forces are only those within the cell. By the forces that set off that motion, the phonons' mean energy is 60 meV, and so the Huang–Rhys factor is 14. That makes the band 0.53 eV wide at half its height in the cold, and 0.59 eV at 300 K. The two states' parabolas cross 0.55 eV up, which is the classical barrier to capture without light. Any error in HSE06's gap passes into these energies. This capture is at the level (0/−1), 2.23 eV above the valence-band top and 1.12 eV below the conduction-band bottom. That isn't among the levels above, since the state at a charge of 0 misses being stable by 0.35 eV where it comes nearest. In that state, with one unpaired electron and 51% of the atoms' spin on one P, it has 2 Ti at 2.28 to 2.35 Å and 4 Ba at 2.91 to 2.95 Å, where O had 2 Ti at 1.79 to 2.33 Å and 4 Ba at 2.82 Å.", "The levels on the other site are only for information, and are from r²SCAN's energies in the first supercell, counted from HSE06's valence-band top. On O2 it costs 0.07 eV more in mid-gap, and has (+3/−1) at 2.48 eV.", "No charge more positive than +3 was calculated, though it may reach one, so a level may be missing. Only the nearest neighbours are listed, so longer bonds may be left out. An element's sites are numbered in the order in which the structure lists them.", "Another form of this crystal is 2 meV per atom lower, so this one may be unstable to a distortion that this supercell can't hold.", "The functionals r²SCAN, HSE06 and DD-RSH-CAM agree that this defect can turn positive (a donor level) or negative (an acceptor level), and that it is stable at a charge of +3 and −1. A level counts here however deep it is, and needn't dope the crystal. Further charges may be stable in each. The one level that can be compared is (+3/−1): r²SCAN, HSE06 and DD-RSH-CAM put it 75%, 77% and 73% of the way up their gaps, and differ by 4% of the gap. These results aren't independent: each hybrid starts from r²SCAN's structures and spins and tries no other charge, and r²SCAN takes HSE06's band edges."]}, "run_times": {"this_property": ["Our DFT code, r²SCAN single point (5 atoms, 128 k-points): 5 s on 4 vCPUs (AMD EPYC).", "Our DFT code, HSE06 single point (5 atoms, 128 k-points): 11 s on 16 vCPUs (AMD EPYC).", "Our DFT code, r²SCAN single point with band energies (5 atoms, 250 k-points, bands at 4 k-points): 5 s on 4 vCPUs (AMD EPYC).", "Our DFT code, r²SCAN DFPT Γ-point phonons, permittivity and Born charges with their ground state (5 atoms, 250 k-points, further k-points of its own for the field's response): 31 s on 4 vCPUs (Intel Xeon).", "pydefect, finite-size charge corrections, 54 runs: 2 to 5 s each on 4 vCPUs, summing to 2.6 min.", "Its runs, timed or not, include those on the perfect crystal, and the semilocal search for the defect's structures."]}}